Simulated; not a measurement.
{"formula": "BaLaAuTeSe2", "space_group": "Cmcm", "property": "point defect", "of": {"defect": "Sr on Au's site"}, "method": {"name": "HSE06 supercell at one k-point, with the atoms held where r²SCAN+rVV10 left them after a search in PBEsol, and corrected for its size", "program": "VASP 6.6.1, with our DFT code for the band gap and the permittivities, and pydefect 0.10.1 for the correction"}, "notes": ["Charges from +1 to −1 were calculated, in a supercell of 48 atoms whose images lie 9.8 Å apart. There, at one mean-value k-point, away from Γ, VASP relaxed ten defect structures with PBEsol, and then, with r²SCAN+rVV10, the best at each charge that the defect held. A relaxation stops, often at its first step in the second functional, once it is predicted to gain under 4 meV more in the first or 8 meV in the second, and that gain is counted. One that runs out of steps may have up to 50 meV left. The size correction (after Kumagai and Oba) uses a static permittivity of 12.3 to 19.6 by axis.", "Only the nearest neighbours are listed, so longer bonds may be left out.", "A shallow level's depth isn't the hybrid's own, since the model takes its mass and permittivity from the study in r²SCAN.", "The remaining notes are on the crystal's structure and ground state.", "The gap in r²SCAN+rVV10 is typically 20 to 30% too narrow, by our tests."], "caution": "Some of these results are doubtful; see the notes after them.", "values": {"host_band_gap_eV": 1.76, "stable_charges": [1, 0], "transition_levels": [{"charges": "+1/0", "above_valence_band_eV": 1.73, "below_conduction_band_eV": 0.04, "kind": "shallow donor"}]}, "structure": {"cell": {"a": 4.371, "b": 14.642, "c": 11.563}, "sites": [["Ba", "4c", 0, 0.2272, 0.25], ["La", "4a", 0, 0, 0], ["Au", "4c", 0, 0.5272, 0.25], ["Te", "4c", 0, 0.9084, 0.25], ["Se", "8f", 0, 0.3656, 0.5664]], "relaxed_in": "r²SCAN+rVV10", "starting_structure": "a calculated one from the Open Quantum Materials Database"}, "ground_state": {"method": "r²SCAN+rVV10", "program": "our DFT code", "energy_above_hull_meV_per_atom": 62, "magnetic_order": "none"}, "notes_on_the_results": {"notes": ["VASP then ran HSE06 on two of the defect's structures and on the perfect cell, with the atoms held. Those are the states that were stable in r²SCAN or might become so, and the hybrid hasn't tested any other charge. The valence-band top is the perfect cell's highest level, moved by r²SCAN's step from its k-point to the true top, and the gap of 1.8 eV is HSE06's by our DFT code. These values leave out spin–orbit coupling, which narrows the ground state's gap by 0.08 eV.", "As the Fermi level rises through the gap, the defect's charge goes from +1 to 0. (+1/0) is shallow: no deeper state of its electron was found, and a hydrogen-like model with a calculated band mass of 0.67 free-electron masses binds it by roughly 0.037 eV. No negative state was found to be stable in the gap.", "Counting from the valence-band top, the study from r²SCAN+rVV10's energies, in the same gap, has (+1/0) shallow, about 0.037 eV from the conduction-band bottom by a hydrogen-like model.", "At a charge of +1, it has 2 Se at 2.86 Å and 2 Te at 2.94 to 2.98 Å, where Au had 2 Se at 2.64 Å and 2 Te at 2.79 Å.", "In HSE06 some of the charge is in a band at a charge of 0, so that state is left out.", "Much of the conduction-band bottom lies on La, whose 4f levels r²SCAN+rVV10 misplaces, so the defect's levels are less sure than usual. At a charge of −1 the extra electrons spread widely from each of the search's usual starting structures that settled in PBEsol, whose conduction band lies too low. So four distorted starting structures were relaxed again at a k-point where that band lies 0.35 eV higher. None gave a settled structure with those electrons localised in the gap. A DX centre isn't ruled out.", "These further numbers aren't settled. A state at a charge of 0 isn't counted, since some of the charge is in a band. If it is counted, then by HSE06's own states, at +1 and 0, (+1/0) lies 0.08 eV below the conduction-band bottom. The energy of so spread an electron depends on the cell. At its one k-point, the perfect crystal's lowest empty level lies 0.18 eV above the conduction-band bottom, and the electron gains up to 0.09 eV by exchange with itself."], "on_the_method": {"known_error": "Twenty donors' levels were 0.13 eV from measured ones on average, but the eight deeper than 0.1 eV were 0.3 off and the worst 1.2."}}, "run_times": {"this_property": ["Our DFT code, r²SCAN single point, 2 runs (12 atoms): 12 s (24 k-points) and 22 s (120 k-points) on 4 vCPUs (AMD EPYC).", "Our DFT code, r²SCAN single point with band energies (12 atoms, 24 k-points, bands at 57 k-points): 11 s on 16 vCPUs (AMD EPYC).", "Our DFT code, r²SCAN single point with band energies (12 atoms, 24 k-points, bands at 12 k-points): 21 s on 4 vCPUs (AMD EPYC).", "Our DFT code, HSE06 single point with band energies (12 atoms, 48 k-points, bands at 1 k-point): 3.9 min on 16 vCPUs (AMD EPYC).", "Our DFT code, r²SCAN single point with band energies (12 atoms, 81 k-points, bands at 4 k-points): 19 s on 4 vCPUs (AMD EPYC).", "Our DFT code, r²SCAN DFPT Γ-point phonons, permittivity and Born charges with their ground state (12 atoms, 80 k-points, further k-points of its own for the field's response): 1.8 min on 16 vCPUs (AMD EPYC).", "pydefect, finite-size charge corrections, 10 runs: 2 to 3 s each on 4 vCPUs, summing to 21 s.", "Its runs, timed or not, include those on the perfect crystal, and the semilocal search for the defect's structures."]}}